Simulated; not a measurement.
{"formula": "NbBe3", "space_group": "R-3m", "property": "relaxed structure and formation energy", "method": {"name": "r²SCAN", "program": "dft", "known_error": "On alloys and other crystals with few anions or none in our tests, it missed measured formation enthalpies by 0.05 eV per atom and volumes by 1.5% on average. Its competing phases and elements may have used one too. Put on one zero, their energies agreed within 0.13 meV per atom in nine of ten, but about one magnetic run in fifty ended in another state."}, "notes": ["A learned potential took the relaxation's first steps, and DFT finished it. No distortion of lower symmetry was looked for, except any that an order of spins or orbitals brings, so the crystal may be unstable against one.", "The hull is built from a list of measured and predicted phases of these elements, in the same method. Most of those were relaxed by a learned potential and then loosely by DFT, which in a few left the potential's cell as it was.", "In our tests the cohesive energies of 22 transition metals missed by 0.4 eV per atom on average, and a compound carries its elements' errors in proportion.", "The states at the Fermi level are averaged over about 0.1 eV.", "A label such as Nb1 counts that element's sites, in the structure's order.", "The formation energy is relative to bcc Nb and hcp Be."], "values": {"formation_energy_eV_per_atom": -0.26, "energy_above_hull_meV_per_atom": 0, "cohesive_energy_eV_per_atom": 4.72, "band_gap_eV": 0.0, "states_at_fermi_level_per_eV_per_atom": 0.29, "unenhanced_sommerfeld_coefficient_mJ_per_K2_per_mol_of_atoms": 0.69, "density_g_per_cm3": 4.74, "volume_Å3_per_atom": 10.51, "magnetic_order": "none", "dimensions_of_bonding": 3, "is_polar": false, "nearest_neighbours_Å": {"Be–Be": 2.15, "Nb–Be": 2.59}, "neighbours": {"Nb1": "18 Be (6 at 2.63 and 12 at 2.85 Å) and 2 Nb at 2.94 Å", "Nb2": "12 Be (6 at 2.59 and 6 at 2.69 Å) and 4 Nb (3 at 2.86 and 1 at 2.94 Å)", "Be1": "6 Be at 2.24 Å and 6 Nb at 2.69 Å [icosahedron]", "Be2": "9 Be (3 at 2.15, 3 at 2.16 and 3 at 2.63 Å) and 3 Nb at 2.63 Å", "Be3": "7 Be at 2.15 to 2.32 Å and 5 Nb (2 at 2.59, 1 at 2.69 and 2 at 2.85 Å) [icosahedron]"}, "lowest_mixture_of_other_formulas": [{"formula": "NbBe4", "space_group": "I4/mmm", "share_of_atoms": 0.625, "formation_energy_eV_per_atom": -0.223, "structure_is_from": "Alexandria"}, {"formula": "NbBe2", "space_group": "P6_3/mmc", "share_of_atoms": 0.375, "formation_energy_eV_per_atom": -0.218, "structure_is_by_analogy": true}], "energy_above_that_mixture_meV_per_atom": -39}, "measured": ["Measured: density 4.726 g/cm³ (X-ray density)."], "structure": {"cell": {"a": 4.562, "c": 21.001}, "sites": [["Nb", "3a", 0, 0, 0], ["Nb", "6c", 0, 0, 0.1399], ["Be", "3b", 0, 0, 0.5], ["Be", "6c", 0, 0, 0.3344], ["Be", "18h", 0.1639, 0.8361, 0.252]], "relaxed_in": "r²SCAN", "before_relaxation": {"source": "a calculated one from the Materials Project", "space_group": "R-3m", "cell": {"a": 4.572, "c": 21.076}, "sites": [["Nb", "3a", 0, 0, 0], ["Nb", "6c", 0, 0, 0.1399], ["Be", "3b", 0, 0, 0.5], ["Be", "6c", 0, 0, 0.3342], ["Be", "18h", 0.164, 0.836, 0.2523]]}}, "notes_on_the_results": {"notes": ["Learned potentials relaxed some other structures of this formula and put them higher, and DFT didn't calculate them. The nearest is in space group Pm-3m, and is estimated to lie about 160 meV per atom higher.", "The relaxed crystal is itself among the listed phases, one from the Materials Project, and the Materials Project or the COD lists a sample in its space group.", "No moments survive from a start with parallel spins."]}, "run_times": {"relaxation_and_ground_state": ["r²SCAN single point, 4 runs (12 atoms): from 5 s (108 k-points, spin-polarised) to 11 s (864 k-points) on 4 vCPUs (AMD EPYC), summing to 31 s.", "r²SCAN relaxation (12 atoms, 320 k-points, 5 steps): 7 s on 16 vCPUs (AMD EPYC).", "r²SCAN single point with band energies (12 atoms, 392 k-points, bands at 196 k-points): 6 s on 16 vCPUs (AMD EPYC).", "Together these used 5.5 vCPU-minutes."]}}